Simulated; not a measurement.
{"formula": "NaCd2F5", "space_group": "Cmcm", "property": "relaxed structure and formation energy", "method": {"name": "r²SCAN", "program": "dft", "known_error": "On oxides and halides in our tests, it missed measured formation enthalpies by 0.07 eV per atom and volumes by 1% on average. Its competing phases and elements may have used any of our builds. Put on one zero, their energies agreed within 0.13 meV per atom in nine of ten, but about one magnetic run in fifty ended in another state."}, "notes": ["A learned potential took the relaxation's first steps, and DFT finished it. No distortion of lower symmetry was looked for, except any that an order of spins or orbitals brings, so the crystal may be unstable against one.", "The hull is built from a list of measured and predicted phases of these elements, in the same method. Most of those were relaxed by a learned potential and then loosely by DFT, which in a few left the potential's cell as it was.", "A label such as F1 counts that element's sites, in the structure's order.", "The formation energy is relative to bcc Na, hcp Cd and F₂ molecules.", "Our list of phases has no other structure of this formula, so none was compared.", "The gap of a halide in r²SCAN is typically 25 to 35% too narrow, by our tests."], "values": {"formation_energy_eV_per_atom": -2.553, "energy_above_hull_meV_per_atom": 56, "cohesive_energy_eV_per_atom": 3.5, "band_gap_eV": 4.07, "gap_is_direct": false, "least_direct_gap_eV": 4.25, "density_g_per_cm3": 4.28, "volume_Å3_per_atom": 16.62, "magnetic_order": "none", "dimensions_of_bonding": 3, "is_polar": false, "nearest_neighbours_Å": {"Cd–F": 2.17, "Na–F": 2.2}, "neighbours": {"Na": "6 F (2 at 2.20, 2 at 2.36 and 2 at 2.39 Å)", "Cd": "6 F at 2.17 to 2.35 Å", "F1": "2 Cd at 2.23 Å and 2 Na at 2.36 Å", "F2": "2 Cd at 2.17 and 2.21 Å and 1 Na at 2.20 Å", "F3": "3 Cd (2 at 2.24 and 1 at 2.35 Å) and 1 Na at 2.39 Å"}, "shortest_distances_of_other_pairs_Å": {"Cd–Cd": 3.43, "Na–Cd": 3.52}, "lowest_mixture_of_other_formulas": [{"formula": "CdF2", "space_group": "Fm-3m", "share_of_atoms": 0.75, "formation_energy_eV_per_atom": -2.495, "structure_is_from": "the Materials Project"}, {"formula": "NaF", "space_group": "Fm-3m", "share_of_atoms": 0.25, "formation_energy_eV_per_atom": -2.951, "structure_is_from": "the Materials Project"}], "energy_above_that_mixture_meV_per_atom": 56}, "structure": {"cell": {"a": 4.26, "b": 11.258, "c": 11.087}, "sites": [["Na", "4c", 0, 0.1906, 0.25], ["Cd", "8f", 0, 0.1376, 0.5664], ["F", "4c", 0, 0.7808, 0.25], ["F", "8f", 0, 0.05, 0.1124], ["F", "8f", 0, 0.3008, 0.0659]], "relaxed_in": "r²SCAN", "before_relaxation": {"source": "a calculated one from the Alexandria database", "space_group": "Cmcm", "cell": {"a": 4.323, "b": 11.487, "c": 11.283}, "sites": [["Na", "4c", 0, 0.1894, 0.25], ["Cd", "8f", 0, 0.1368, 0.5664], ["F", "4c", 0, 0.7821, 0.25], ["F", "8f", 0, 0.0498, 0.1122], ["F", "8f", 0, 0.3009, 0.0656]]}}, "notes_on_the_results": {"notes": ["Through its 6 F, Na shares edges with 6 Cd, and corners with 2 Na (Na–F–Na 129°) and 2 Cd. Through its 6 F, Cd shares edges with 3 Na and 3 Cd, and corners with 1 Na and 3 Cd (Cd–F–Cd 131 to 144°).", "The relaxed crystal is itself among the listed phases, one from Alexandria.", "No moments survive from a start with parallel spins.", "The band gap is indirect, from a point near k = (0.4, 1, 0) to Γ. The least direct gap lies at Γ. Here k is in the reciprocal axes of the conventional cell."]}, "run_times": {"relaxation_and_ground_state": ["The learned potential PET-MAD, first guess at the structure, which DFT may not use (16 atoms): 9 s on 4 vCPUs (Intel Xeon).", "r²SCAN single point, 2 runs (16 atoms): 25 s (40 k-points, spin-polarised) and 45 s (180 k-points) on 4 vCPUs (Intel Xeon).", "r²SCAN relaxation (16 atoms, 40 k-points, 5 steps): 34 s on 4 vCPUs (Intel Xeon).", "r²SCAN single point with band energies (16 atoms, 40 k-points, bands at 51 k-points): 12 s on 16 vCPUs (Intel Xeon).", "r²SCAN single point with band energies (16 atoms, 40 k-points, bands at 15 k-points): 15 s on 4 vCPUs (Intel Xeon).", "Together these used 12 vCPU-minutes."]}}